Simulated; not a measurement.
{"formula": "CoPt8Cu2", "space_group": "C2/m", "property": "relaxed structure and formation energy", "method": {"name": "r²SCAN", "program": "our DFT code", "known_error": "On magnetic metals in our tests, it missed measured formation enthalpies by 0.08 eV per atom and volumes by 2% on average. Its competing phases and elements may have used any of our builds. Put on one zero, their energies agreed within 0.13 meV per atom in nine of ten, but about one magnetic run in fifty ended in another state."}, "notes": ["A learned potential took the relaxation's first steps, and DFT finished it. No distortion of lower symmetry was looked for, except any that an order of spins or orbitals brings, so the crystal may be unstable against one.", "The values with spin–orbit coupling rest on a further run, with no atom moved and the spins started along c. All the others leave it out. In our tests on six compounds, our DFT code and VASP differed by 0.01 eV per atom on average in the coupling's effect on the formation energy.", "The hull is built from a list of measured and predicted phases of these elements, in the same method. Most of those were relaxed by a learned potential and then loosely by DFT, which in a few left the potential's cell as it was.", "In our tests the cohesive energies of 22 transition metals missed by 0.4 eV per atom on average, and a compound carries its elements' errors in proportion.", "The states at the Fermi level are averaged over about 0.1 eV.", "A label such as Pt1 counts that element's sites, in the structure's order.", "The formation energy is relative to ferromagnetic fcc Co (lower in r²SCAN than its usual form), fcc Pt and fcc Cu.", "Our list of phases has no other structure of this formula, so none was compared.", "r²SCAN puts the magnetic metals Cr, Fe and Co too low in energy beside many of their compounds, so one that has been made can seem unstable, most of all where that element is among its competing phases. In our tests, the formation energies of CoSb, Co₂P, Zr₂Co, HfCo₂, FeGe, FeSi and Cr₃Si lay about 0.1 to 0.2 eV per atom above measured ones, but those of Pt's alloys with Cr or Fe (CrPt₃, FePt, FePt₃ and Fe₃Pt) lay about as far below.", "r²SCAN can give a metal moments that are too large, or that the real one lacks, and can choose the wrong order."], "values": {"formation_energy_eV_per_atom": -0.112, "energy_above_hull_meV_per_atom": 32, "cohesive_energy_eV_per_atom": 5.38, "band_gap_eV": 0.0, "states_at_fermi_level_per_eV_per_atom": 0.81, "unenhanced_sommerfeld_coefficient_mJ_per_K2_per_mol_of_atoms": 1.9, "density_g_per_cm3": 18.32, "volume_Å3_per_atom": 14.39, "magnetic_order": "ferromagnetic", "kind_of_order_is_decided_in_this_method": true, "net_moment_μB_per_formula_unit": 3.42, "formation_energy_with_spin_orbit_eV_per_atom": -0.1, "band_gap_with_spin_orbit_eV": 0.0, "states_at_fermi_level_with_spin_orbit_per_eV_per_atom": 0.86, "dimensions_of_bonding": 3, "is_polar": false, "nearest_neighbours_Å": {"Pt–Cu": 2.65, "Pt–Pt": 2.67, "Co–Pt": 2.7}, "neighbours": {"Co": "12 Pt (4 at 2.70, 4 at 2.74 and 4 at 2.75 Å) [cuboctahedron]", "Pt1": "3 Cu (1 at 2.65 and 2 at 2.70 Å), 8 Pt at 2.67 to 2.87 Å and 1 Co at 2.70 Å [cuboctahedron]", "Pt2": "1 Co at 2.70 Å, 8 Pt at 2.71 to 2.79 Å and 3 Cu (1 at 2.72 and 2 at 2.77 Å) [cuboctahedron]", "Pt3": "7 Pt (2 at 2.67, 2 at 2.73 and 3 at 2.75 Å), 3 Cu (1 at 2.68 and 2 at 2.73 Å) and 2 Co at 2.74 Å [cuboctahedron]", "Pt4": "1 Cu at 2.69 Å, 9 Pt at 2.71 to 2.77 Å and 2 Co at 2.75 Å [cuboctahedron]", "Cu": "10 Pt at 2.65 to 2.77 Å and 2 Cu at 2.72 Å [cuboctahedron]"}, "shortest_distances_of_other_pairs_Å": {"Co–Cu": 3.85, "Co–Co": 3.88}, "lowest_mixture_of_other_formulas": [{"formula": "Pt3Cu", "space_group": "Cmmm", "share_of_atoms": 0.727, "formation_energy_eV_per_atom": -0.141, "structure_is_from": "Alexandria"}, {"formula": "CoPt2", "space_group": "I4/mmm", "share_of_atoms": 0.273, "formation_energy_eV_per_atom": -0.152, "structure_is_from": "Alexandria"}], "energy_above_that_mixture_meV_per_atom": 32}, "structure": {"cell": {"a": 13.875, "b": 3.875, "c": 6.111, "beta": 105.51}, "sites": [["Co", "2a", 0, 0, 0], ["Pt", "4i", 0.0946, 0, 0.4474], ["Pt", "4i", 0.1811, 0, 0.9145], ["Pt", "4i", 0.3629, 0, 0.8137], ["Pt", "4i", 0.4524, 0, 0.2734], ["Cu", "4i", 0.2733, 0, 0.3669]], "relaxed_in": "r²SCAN", "before_relaxation": {"source": "a calculated one from the Alexandria database", "space_group": "C2/m", "cell": {"a": 14.003, "b": 3.901, "c": 6.166, "beta": 105.5}, "sites": [["Co", "2a", 0, 0, 0], ["Pt", "4i", 0.0944, 0, 0.448], ["Pt", "4i", 0.1812, 0, 0.9125], ["Pt", "4i", 0.3637, 0, 0.8161], ["Pt", "4i", 0.4531, 0, 0.2719], ["Cu", "4i", 0.273, 0, 0.3666]]}}, "run_times": {"relaxation_and_ground_state": ["The learned potential PET-OMat, first guess at the structure, which DFT may not use (11 atoms): 14 s on 4 vCPUs (Intel Xeon).", "Our DFT code, r²SCAN single point, 2 runs (11 atoms): 17 s (225 k-points, light settings) and 35 s (72 k-points, spin-polarised) on 4 vCPUs.", "Our DFT code, r²SCAN single point, 15 runs (spin-polarised): from 10 s (11 atoms, 225 k-points, light settings) to 2.4 min (44 atoms, 160 k-points) on 16 vCPUs, summing to 12 min.", "Our DFT code, r²SCAN relaxation, 4 runs (spin-polarised): from 27 s (11 atoms, 240 k-points, 5 steps) to 2.7 min (44 atoms, 160 k-points, 4 steps) on 16 vCPUs, summing to 5.3 min.", "Our DFT code, r²SCAN single point with band energies (11 atoms, 640 k-points, bands at 404 k-points, spin-polarised): 66 s on 16 vCPUs (Intel Xeon).", "Our DFT code, r²SCAN single point with density of states (11 atoms, 135 k-points, 1,080-point k-mesh for the density of states, spin-polarised): 18 s on 16 vCPUs (AMD EPYC).", "Our DFT code, r²SCAN+SOC single point with density of states (11 atoms, 135 k-points, 1,080-point k-mesh for the density of states): 80 s on 16 vCPUs (AMD EPYC).", "Together these used 5.4 vCPU-hours."]}}